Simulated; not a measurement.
{"formula": "SrCuIrO6", "space_group": "C2", "property": "band gap", "method": {"name": "HSE06, without phonons or spin–orbit coupling", "program": "The DFT code (and the DFT code for the ground state's spin–orbit coupling)", "known_error": "In our one test on a magnet of a 4d or 5d metal HSE06's gap was about 2 eV wider than the measured one, and in 44 magnetic insulators of 3d metals it missed by 0.7 eV on average."}, "notes": ["Whether the gap is direct is judged in the zone of the magnetic cell, which is twice as large as the crystal's primitive cell and folds its bands.", "Spin–orbit coupling, which is left out, may change this gap.", "An atomic sphere holds only a third to three quarters of a 4d or 5d ion's spin.", "The remaining notes are on the crystal's structure and ground state.", "r²SCAN binds monovalent Cu in oxides too weakly against divalent Cu and the metal, by about 0.1 eV for each Cu atom in our test against measurement. So it makes Cu₂O unstable against CuO and Cu, though the real one is stable.", "The magnetic orders were compared without spin–orbit coupling, which is strong on Ir, and can change which is lowest.", "r²SCAN can choose the wrong magnetic order, or give one to a crystal that really has none."], "caution": "Some of these results are doubtful; see the notes after them.", "structure": {"cell": {"a": 5.431, "b": 8.54, "c": 5.273, "beta": 94.79}, "sites": [["Sr", "2a", 0, 0, 0], ["Cu", "2b", 0, 0.6964, 0.5], ["Ir", "2b", 0, 0.3525, 0.5], ["O", "4c", 0.123, 0.5351, 0.6957], ["O", "4c", 0.158, 0.2349, 0.7426], ["O", "4c", 0.1948, 0.8456, 0.673]], "relaxed_in": "r²SCAN", "starting_structure": "a calculated one from the Alexandria database"}, "values": {"band_gap_eV": 1.67, "gap_type": "indirect", "least_direct_gap_eV": 1.72, "band_gap_with_spin_orbit_eV": null, "sizes_of_the_largest_moments_within_atomic_spheres_μB": {"Ir": 0.66, "O": 0.18}}, "ground_state": {"method": "r²SCAN", "program": "The DFT code, and the DFT code for spin–orbit coupling, in r²SCAN's locally collinear form", "energy_above_hull_meV_per_atom": 83, "band_gap_eV": 0.54, "band_gap_with_spin_orbit_eV": 0.45, "magnetic_order": "antiferromagnetic"}, "notes_on_the_results": {"notes": ["HSE06 can hold up moments and open a false gap in a compound of a 4d or 5d metal that is really a metal, as many ruthenates and molybdates are.", "HSE06 with spin–orbit coupling isn't set up here for magnets. The change that the coupling makes in r²SCAN would leave a gap of 1.58 eV, but what it does to this partly filled shell there needn't hold in HSE06.", "The remaining notes are on the crystal's structure and ground state.", "The two runs' gaps are 0.47 eV with the coupling and 0.55 eV without it, and the gap that is given adds that change to the ground state's own. The spins' common axis was held where it started, and another may be lower in energy.", "With spin–orbit coupling, Ir's spin density can point many ways within each atom, and r²SCAN has no unique form for that. The run with it takes the locally collinear form, which follows the spin's direction at each point. The gap and Ir's spin can depend strongly on that choice, and on the code. The projected form, which is the DFT code's default and takes only the spin along one axis, tends to give narrower gaps, and the multicollinear form wider ones. None is known to be the most accurate."]}, "run_times": {"this_property": ["HSE06 single point with band energies (18 atoms, 36 k-points, bands at 9 k-points, spin-polarised): 91 s on 16 vCPUs (AMD EPYC)."]}}